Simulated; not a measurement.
{"formula": "Cu3NbTe3S", "space_group": "R3m", "property": "electronic permittivity and Born charges", "method": {"name": "HSE06 perturbation theory, with the ions held, on the structure from r²SCAN+rVV10", "program": "dft", "known_error": "In our tests of HSE06 on 19 crystals without moments, the electronic permittivity was typically 2% from the measured one, and at worst 35% too low."}, "notes": ["The indices and the reflectance, at normal incidence, hold well below the gap and above the vibrations, and the polarisability is by Clausius and Mossotti's relation. A single permittivity is a mean over directions, and the single index and the reflectance follow from the mean electronic permittivity. The principal indices are listed lowest first, and the birefringence is their spread.", "Tensors have x along a and y in the plane of a and b, and a Born tensor is that of the atom at its site's listed position, with a row for each direction of the field.", "The structure's stability wasn't tested in HSE06.", "The values leave out spin–orbit coupling.", "The remaining notes are on the crystal's structure and ground state.", "r²SCAN+rVV10 puts Cu's and Ag's filled d levels too high, so such a compound's gap is typically 0.6 to 1.1 eV too narrow, and can close."], "caution": "Some of these results are doubtful; see the notes after them.", "structure": {"cell": {"a": 8.12, "c": 10.241}, "sites": [["Cu", "9b", 0.1605, 0.8395, 0], ["Nb", "3a", 0, 0, 0.1706], ["Te", "9b", 0.1777, 0.8223, 0.2547], ["S", "3a", 0, 0, 0.9445]], "relaxed_in": "r²SCAN+rVV10", "starting_structure": "a calculated one, made by putting other elements into a structure from the Materials Project or the Crystallography Open Database and relaxing it with the learned potential PET-OMat"}, "values": {"electronic_permittivity": 7.79, "refractive_index": 2.79, "principal_refractive_indices": [2.674, 2.849, 2.849], "birefringence": 0.175, "reflectance_below_the_gap": 0.223, "electronic_polarisability_Å3_per_formula_unit": 32.3, "electronic_permittivity_tensor": [[8.12, 0, 0], [0, 8.12, 0], [0, 0, 7.15]], "born_charges_e": [{"site": "Cu", "mean": 0.21, "tensor": [[0.16, 0.04, -0.01], [0.04, 0.21, 0.01], [-0.01, 0, 0.27]]}, {"site": "Nb", "mean": 1.62, "tensor": [[1.59, 0, 0], [0, 1.59, 0], [0, 0, 1.68]]}, {"site": "Te", "mean": -0.46, "tensor": [[-1.02, 0.66, -0.49], [0.66, -0.25, 0.28], [-0.4, 0.23, -0.12]]}, {"site": "S", "mean": -0.88, "tensor": [[-0.25, 0, 0], [0, -0.25, 0], [0, 0, -2.14]]}]}, "ground_state": {"method": "r²SCAN+rVV10", "program": "dft", "energy_above_hull_meV_per_atom": 22, "magnetic_order": "none"}, "notes_on_the_results": {"notes": ["The DFT code puts the error of ε∞ from its k-points at 0.11, or 1.4% of its mean, which is within the 5% that we allow.", "Where the gap without exact exchange is narrow or closed, as it is here, HSE06's electronic permittivity can be far off."]}, "run_times": {"this_property": ["HSE06 single point (8 atoms, 3×3×3 k-mesh): 12 s on 16 vCPUs (AMD EPYC).", "HSE06 DFPT permittivity and Born charges with their ground state (8 atoms, 3×3×3 k-mesh, 8×8×8 k-mesh for the field's response in a reduced basis, 2×2×2 k-mesh for the exact exchange in that response): 8.6 min on 32 vCPUs (AMD EPYC).", "Together these used 4.6 vCPU-hours."]}}